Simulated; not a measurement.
{"formula": "AgNbO3", "space_group": "R-3", "property": "band gap", "method": {"name": "HSE06, without phonons or spin–orbit coupling, but for the values that name the coupling", "program": "dft", "known_error": "In our tests on 25 oxides of early transition metals to which it gave 2 to 4 eV, HSE06 missed the measured gap, mostly an edge of absorption, by 0.4 eV on average, and was usually too wide."}, "notes": ["HSE06's band edges were sought on its k-mesh, at points where the ground state's bands lie at or near their edges, and where its own levels pointed to a narrower gap. So a place that symmetry doesn't fix is usually taken from those bands, and is only rough.", "Coordinates of k are in the reciprocal axes of the conventional cell."], "structure": {"cell": {"a": 5.358, "c": 16.283}, "sites": [["Ag", "6c", 0, 0, 0.1406], ["Nb", "6c", 0, 0, 0.3496], ["O", "18f", 0.0105, 0.3961, 0.9315]], "relaxed_in": "r²SCAN", "starting_structure": "a calculated one from the Open Quantum Materials Database"}, "values": {"band_gap_eV": 3.9, "gap_type": "indirect", "valence_top_at": "near k = (0.12, −0.04, 0.51)", "conduction_bottom_at": "near k = (0.07, 0.15, 0.04)", "least_direct_gap_eV": 3.97, "least_direct_gap_at": "Γ", "band_gap_with_spin_orbit_eV": 3.85}, "measured": ["Measured on AgNbO3 (phase not stated): band gap 2.9 eV.", "Measured on AgNbO3 (Pbcm): band gap 2.8 eV (polycrystal, UV-vis absorption).", "Measured on AgNbO3 (phase not stated): band gap 2.86 eV.", "Measured on AgNbO3 (Pbcm): optical gap 2.8 eV (roughly, at an unstated temperature, by optical absorption, on a polycrystal)."], "ground_state": {"method": "r²SCAN", "program": "dft", "energy_above_hull_meV_per_atom": 11, "band_gap_eV": 2.71, "magnetic_order": "none"}, "notes_on_the_results": {"notes": ["At their nearest, the two edges' k-points lie 0.24 Å⁻¹ apart.", "The gap with spin–orbit coupling is HSE06's, less the 0.05 eV that the coupling takes from the gap in r²SCAN on this structure.", "The remaining notes are on the crystal's structure and ground state.", "The crystal lies 11 meV per atom above another structure of this formula, one built by analogy in space group C2/m."]}, "run_times": {"this_property": ["HSE06 single point with band energies (10 atoms, 81 k-points, bands at 5 k-points): 17 s on 16 vCPUs (AMD EPYC).", "r²SCAN+SOC single point with band energies (10 atoms, 81 k-points, with a search for the band edges over many further k-points): 8 s on 16 vCPUs (AMD EPYC).", "Together these used 6.7 vCPU-minutes.", "Of these, the runs added for a study of the band edges with spin–orbit coupling (methods run: r²SCAN+SOC) used 2.1 vCPU-minutes.", "A calculation may also rest on runs that weren't added for it."]}}